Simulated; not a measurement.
{"formula": "LaFeNiSi2", "space_group": "I-4m2", "property": "relaxed structure and formation energy", "method": {"name": "r²SCAN", "program": "dft", "known_error": "On magnetic metals in our tests, it missed measured formation enthalpies by 0.08 eV per atom and volumes by 2% on average. Its competing phases and elements may have used any of our builds. Put on one zero, their energies agreed within 0.13 meV per atom in nine of ten, but about one magnetic run in fifty ended in another state."}, "notes": ["A learned potential took the relaxation's first steps, and DFT finished it. No distortion of lower symmetry was looked for, except any that an order of spins or orbitals brings, so the crystal may be unstable against one.", "The hull is built from a list of measured and predicted phases of these elements, in the same method. Most of those were relaxed by a learned potential and then loosely by DFT, which in a few left the potential's cell as it was.", "In our tests the cohesive energies of 22 transition metals missed by 0.4 eV per atom on average, and a compound carries its elements' errors in proportion.", "The states at the Fermi level are averaged over about 0.1 eV.", "Our list of phases has no other structure of this formula, so none was compared.", "r²SCAN puts the magnetic metals Cr, Fe and Co too low in energy beside many of their compounds, so one that has been made can seem unstable, most of all where that element is among its competing phases. In our tests, the formation energies of CoSb, Co₂P, Zr₂Co, HfCo₂, FeGe, FeSi and Cr₃Si lay about 0.1 to 0.2 eV per atom above measured ones, but those of Pt's alloys with Cr or Fe (CrPt₃, FePt, FePt₃ and Fe₃Pt) lay about as far below.", "r²SCAN can give a metal moments that are too large, or that the real one lacks, and can choose the wrong order."], "values": {"formation_energy_eV_per_atom": -0.636, "energy_above_hull_meV_per_atom": 34, "cohesive_energy_eV_per_atom": 5.15, "band_gap_eV": 0.0, "states_at_fermi_level_per_eV_per_atom": 0.77, "unenhanced_sommerfeld_coefficient_mJ_per_K2_per_mol_of_atoms": 1.82, "density_g_per_cm3": 6.17, "volume_Å3_per_atom": 16.66, "magnetic_order": "antiferromagnetic", "kind_of_order_is_decided_in_this_method": true, "net_moment_μB_per_formula_unit": 0.0, "dimensions_of_bonding": 3, "is_polar": false, "nearest_neighbours_Å": {"Fe–Si": 2.34, "Ni–Si": 2.34, "La–Si": 3.2}, "neighbours": {"La": "8 Si at 3.20 Å, 4 Fe at 3.21 Å and 4 Ni at 3.21 Å [2 more Si at 3.58 Å]", "Fe": "4 Si at 2.34 Å, 4 Ni at 2.91 Å and 4 La at 3.21 Å", "Ni": "4 Si at 2.34 Å, 4 Fe at 2.91 Å and 4 La at 3.21 Å", "Si": "2 Fe at 2.34 Å, 2 Ni at 2.34 Å, 1 Si at 2.68 Å and 4 La at 3.20 Å [1 more La at 3.58 Å]"}, "lowest_mixture_of_other_formulas": [{"formula": "LaNiSi2", "space_group": "Cmcm", "share_of_atoms": 0.5, "formation_energy_eV_per_atom": -0.832, "structure_is_from": "the Materials Project"}, {"formula": "Fe8Si", "space_group": "C2/m", "share_of_atoms": 0.225, "formation_energy_eV_per_atom": -0.115, "structure_is_from": "our own calculations"}, {"formula": "La2NiSi3", "space_group": "P6/mmm", "share_of_atoms": 0.15, "formation_energy_eV_per_atom": -0.876, "structure_is_by_analogy": true}, {"formula": "LaNi2Si2", "space_group": "I4/mmm", "share_of_atoms": 0.125, "formation_energy_eV_per_atom": -0.778, "structure_is_from": "the Materials Project"}], "energy_above_that_mixture_meV_per_atom": 34}, "structure": {"cell": {"a": 4.114, "c": 9.845}, "sites": [["La", "2a", 0, 0, 0], ["Fe", "2c", 0, 0.5, 0.25], ["Ni", "2d", 0, 0.5, 0.75], ["Si", "4e", 0, 0, 0.3641]], "relaxed_in": "r²SCAN", "before_relaxation": {"source": "a calculated one from the Alexandria database", "space_group": "I-4m2", "cell": {"a": 3.997, "c": 10.199}, "sites": [["La", "2a", 0, 0, 0], ["Fe", "2c", 0, 0.5, 0.25], ["Ni", "2d", 0, 0.5, 0.75], ["Si", "4e", 0, 0, 0.3646]]}}, "notes_on_the_results": {"notes": ["The formation energy is relative to double hcp La, ferromagnetic bcc Fe, ferromagnetic fcc Ni and diamond Si."]}, "run_times": {"relaxation_and_ground_state": ["The learned potential PET-OMat, first guess at the structure, which DFT may not use (5 atoms): 10 s on 4 vCPUs (AMD EPYC).", "r²SCAN single point, 10 runs: from 6 s (5 atoms, 512 k-points, light settings) to 40 s (10 atoms, 256 k-points, spin-polarised, light settings) on 4 vCPUs (AMD EPYC), summing to 2.9 min.", "r²SCAN single point, 3 runs (10 atoms, spin-polarised): from 15 s (576 k-points) to 24 s (256 k-points, light settings) on 16 vCPUs (AMD EPYC), summing to 56 s.", "r²SCAN relaxation (5 atoms, 512 k-points, spin-polarised, 6 steps): 28 s on 4 vCPUs (AMD EPYC).", "r²SCAN relaxation, 2 runs (10 atoms, spin-polarised): 19 s (256 k-points, 6 steps) and 21 s (240 k-points, 5 steps) on 16 vCPUs (AMD EPYC).", "r²SCAN single point with band energies (10 atoms, 576 k-points, bands at 240 k-points, spin-polarised): 72 s on 16 vCPUs (Intel Xeon).", "Together these used 59 vCPU-minutes."]}}